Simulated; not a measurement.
{"formula": "RbCdZrF7", "space_group": "Cmcm", "property": "Seebeck coefficient against doping and temperature", "of": {"carriers": "holes"}, "method": {"name": "Boltzmann equation at a constant relaxation time, on HSE06's bands with spin–orbit coupling, as our own script fitted them to its levels and r²SCAN's", "program": "The DFT code and BoltzTraP2 26.3.1", "known_error": "In our only tests with gaps over 1 eV in r²SCAN, on three oxides and TiCoSb, whose gaps reach 2.2 eV, it fell short of all 14 measured coefficients, typically by a third. Our checks add no k-points between the lines that a note describes, so a value can occasionally be off by several times what they show, above all where many bands cross near an edge, as in a supercell."}, "notes": ["Each mass is that of one parabolic band with as many holes and the same conductivity or Seebeck coefficient.", "While one sign of carrier conducts, the coefficient depends on how the relaxation time changes with energy, and not on its length. The second set of values has scattering in proportion to the density of states, which in doped crystals missed measurements by more, nearly always falling short, and sometimes had the wrong sign.", "Doping only moves the Fermi level in the static crystal's bands, which is crude at 10²¹ per cm³. Phonon drag and polarons are left out, and whether the crystal can be so doped or so heated isn't calculated.", "The remaining notes are on the crystal's structure and ground state.", "The gap of a halide in r²SCAN is typically 25 to 35% too narrow, by our tests."], "caution": "Some of these results are doubtful; see the notes after them.", "values": {"net_doping_per_cm3": [1e+18, 1e+19, 1e+20, 1e+21], "seebeck_coefficient_microvolt_per_K": {"300 K": [805, 607, 408, 206], "600 K": [815, 616, 417, 213], "900 K": [825, 626, 428, 224]}, "seebeck_coefficient_with_scattering_by_density_of_states_microvolt_per_K": {"300 K": [792, 594, 396, 196], "600 K": [813, 614, 416, 212], "900 K": [843, 644, 446, 246]}, "seebeck_coefficient_by_axis_microvolt_per_K": {"a": {"300 K": [826, 628, 429, 226], "600 K": [824, 626, 427, 222], "900 K": [830, 632, 433, 229]}, "b": {"300 K": [777, 579, 380, 176], "600 K": [797, 598, 400, 195], "900 K": [807, 608, 410, 206]}, "c": {"300 K": [804, 606, 407, 204], "600 K": [820, 621, 422, 219], "900 K": [938, 739, 542, 353]}}, "conductivity_over_relaxation_time_1e18_per_ohm_m_s": {"300 K": [0.0013, 0.013, 0.13, 1.2], "600 K": [0.00078, 0.0078, 0.077, 0.72], "900 K": [0.00055, 0.0055, 0.055, 0.51]}, "conductivity_over_relaxation_time_by_axis_1e18_per_ohm_m_s": {"a": {"300 K": [0.0023, 0.023, 0.23, 2.2], "600 K": [0.0015, 0.015, 0.15, 1.4], "900 K": [0.0011, 0.011, 0.11, 1.0]}, "b": {"300 K": [0.0017, 0.017, 0.17, 1.5], "600 K": [0.00081, 0.0081, 0.08, 0.72], "900 K": [0.00053, 0.0053, 0.052, 0.48]}, "c": {"300 K": [6.6e-05, 0.00066, 0.0066, 0.061], "600 K": [3.8e-05, 0.00038, 0.0038, 0.035], "900 K": [3.3e-05, 0.00033, 0.0033, 0.031]}}, "fermi_level_below_the_valence_band_top_eV": {"300 K": [-0.2, -0.14, -0.08, -0.02], "600 K": [-0.44, -0.32, -0.2, -0.08], "900 K": [-0.68, -0.5, -0.33, -0.14]}, "conductivity_mass_in_electron_masses": {"300 K": [21, 21, 21, 23], "600 K": [36, 36, 36, 39], "900 K": [51, 51, 52, 55]}, "seebeck_mass_in_electron_masses": {"300 K": [11, 11, 11, 10], "600 K": [6.0, 6.0, 6.0, 5.4], "900 K": [4.3, 4.3, 4.3, 3.9]}, "highest_power_factor_over_relaxation_time_1e10_W_per_m_K2_s": {"300 K": 5.3, "600 K": 3.3, "900 K": 2.6}, "doping_at_that_power_factor_per_cm3": {"300 K": 1e+21, "600 K": 1e+21, "900 K": 1e+21}, "seebeck_coefficient_at_that_power_factor_microvolt_per_K": {"300 K": 206, "600 K": 213, "900 K": 224}, "gap_of_these_bands_eV": 7.54}, "structure": {"cell": {"a": 6.825, "b": 11.088, "c": 8.524}, "sites": [["Rb", "4a", 0, 0, 0], ["Cd", "4c", 0, 0.3082, 0.25], ["Zr", "4c", 0, 0.6939, 0.25], ["F", "4c", 0, 0.51, 0.25], ["F", "8f", 0, 0.2948, 0.5132], ["F", "8g", 0.1775, 0.8498, 0.25], ["F", "8g", 0.2047, 0.1419, 0.25]], "relaxed_in": "r²SCAN", "starting_structure": "a calculated one from the Materials Project"}, "ground_state": {"method": "r²SCAN", "program": "dft", "energy_above_hull_meV_per_atom": 2, "magnetic_order": "none"}, "notes_on_the_results": {"notes": ["The holes are so heavy that they may hop rather than move in bands, which the calculation assumes.", "The bands are r²SCAN's, corrected by a fit to HSE06's own levels at 37 k-points. Near the edges the fit misses a point that is left out of it by about 1 meV, on average.", "The bands have a gap of 7.54 eV, against a gap of 6.12 eV in r²SCAN with spin–orbit coupling.", "Within 0.3 eV of their top, the valence bands have maxima at Γ (one valley), at the zone-boundary point k = (0, 0, 0.5) (one valley, 0.01 eV lower) and at a point near k = (0.51, 0.01, 0.5) (2 valleys, 0.03 eV lower). Here k is in the reciprocal axes of the conventional cell. Valleys with a barrier of under 15 meV between them count as one. Where two bands cross, the interpolation can make the crossing look like a valley.", "The sums count the calculated bands' states within 1.2 eV of the band edges, with BoltzTraP2's limit on the Fermi function's argument (fd._FD_XMAX) set to 60. For the second set, our script finds the mean squared velocity at each energy in bins of 0.005 meV, on up to eight randomly shifted k-meshes.", "BoltzTraP2 interpolated the bands from 216 k-points that symmetry leaves distinct, and misses further points near the edges by about 1 meV. The crystal's lattice planes lie up to 8.5 Å apart, so each k-point near a band edge was put on a line of 12 across the zone, at right angles to those planes. As a check, the sums were repeated with lines of half as many, and with a Fourier series that is smoother from one line to the next, each time with other random shifts. That changes the given tables of Seebeck coefficients and conductivities by 2% or less, with a coefficient's size taken as at least 86 μV/K and at most 500.", "The values without an axis are for grains of all orientations side by side. It can conduct under 5% as well along c as it does at best, so the coefficient there is of little use.", "The highest power factor is sought among the dopings of 10¹⁷ to 10²¹ per cm³ that give the coefficient the carriers' own sign, and leave the Fermi level within 0.5 eV of the gap. At 300, 600 and 900 K it is still rising at one of those limits."]}, "run_times": {"this_property": ["r²SCAN+SOC single point with band energies, 5 runs (20 atoms, 36 k-points): from 10 s (bands at 8 k-points) to 49 s (bands at 53 k-points) on 16 vCPUs, summing to 2.2 min.", "Gaussian-process model of a hybrid's correction to the bands, 3 runs: 1 s each on 4 vCPUs (AMD EPYC), summing to 3 s.", "HSE06+SOC single point with band energies, 4 runs (20 atoms, 16 k-points, light settings): from 78 s (bands at 6 k-points) to 2.7 min (bands at 9 k-points) on 32 vCPUs (Intel Xeon), summing to 8.2 min.", "r²SCAN+SOC single point with band energies, 2 runs (20 atoms, 36 k-points): 97 s (bands at 79 k-points) and 2.3 min (bands at 78 k-points) on 16 vCPUs (Intel Xeon).", "BoltzTraP2, band interpolation and Boltzmann transport, 3 runs (20 atoms, 22 bands): from 23 s to 24 s (both of those: 216 irreducible k-points) on 4 vCPUs (AMD EPYC), summing to 70 s.", "BoltzTraP2, band interpolation and search for valleys (20 atoms, 22 bands, 65 irreducible k-points): 3 s on 4 vCPUs (AMD EPYC).", "Together these used 6.1 vCPU-hours."]}}